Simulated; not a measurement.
{"formula": "Y3AgO6", "space_group": "P-1", "property": "shifts of the vibrations at Γ with pressure", "method": {"name": "harmonic modes at Γ, from force constants by perturbation theory in r²SCAN, in cells with 2% less and more volume, with the shape and atoms relaxed", "program": "The DFT code, with our own scripts for the modes and their slopes", "known_error": "In our tests on 14 insulators without moments, half of 62 measured slopes, all under 10 cm⁻¹ per GPa, were met within 0.4, and nine in ten within 1.1."}, "notes": ["A Grüneisen parameter is −d ln ν/d ln V, and a slope is that times the frequency over the bulk modulus, both at zero pressure and 0 K.", "In our tests, two codes' Grüneisen parameters differed by up to 0.15 for lines above 170 cm⁻¹, and mostly by up to 0.4 for those from 90 to 150, and none under 90 was compared. For a line near 90 cm⁻¹ that pressure softens fast, they were −5.9 and −4.4.", "Polar modes are taken at their transverse frequencies.", "The cell's angles change too, so the axes' changes needn't add up to the volume's.", "The remaining notes are on the crystal's structure and ground state.", "In our tests on oxides and fluorides of Cu or Ag that is beyond divalent, the gap in r²SCAN was typically 45 to 65% narrower than HSE06's, which may itself be too wide."], "values": {"highest_mode_slope_cm-1_per_GPa": 5.8, "highest_mode_gruneisen_parameter": 1.38, "least_gruneisen_parameter_of_modes_from_50_cm-1": -0.4, "modes": [{"frequency_cm-1": 104, "symmetry": "Au", "allowed_in": "infrared", "gruneisen_parameter": -0.4, "slope_cm-1_per_GPa": -0.3, "kinetic_energy_and_motion": "Y 63%, O 23%"}, {"frequency_cm-1": 124, "symmetry": "Au", "allowed_in": "infrared", "gruneisen_parameter": 0.7, "slope_cm-1_per_GPa": 0.6, "kinetic_energy_and_motion": "Ag 48%, Y 47%"}, {"frequency_cm-1": 142, "symmetry": "Ag", "allowed_in": "Raman", "gruneisen_parameter": 1.3, "slope_cm-1_per_GPa": 1.3, "kinetic_energy_and_motion": "Y 92%"}, {"frequency_cm-1": 154, "symmetry": "Au", "allowed_in": "infrared", "gruneisen_parameter": 1.1, "slope_cm-1_per_GPa": 1.1, "kinetic_energy_and_motion": "Y 69%, Ag 27%"}, {"frequency_cm-1": 172, "symmetry": "Au", "allowed_in": "infrared", "gruneisen_parameter": 1.79, "slope_cm-1_per_GPa": 2.1, "kinetic_energy_and_motion": "Y 67%, Ag 22%"}, {"frequency_cm-1": 173, "symmetry": "Ag", "allowed_in": "Raman", "gruneisen_parameter": 1.32, "slope_cm-1_per_GPa": 1.6, "kinetic_energy_and_motion": "Y 87%"}, {"frequency_cm-1": 203, "symmetry": "Au", "allowed_in": "infrared", "gruneisen_parameter": 1.55, "slope_cm-1_per_GPa": 2.2, "kinetic_energy_and_motion": "Ag 45%, Y 42%"}, {"frequency_cm-1": 228, "symmetry": "Ag", "allowed_in": "Raman", "gruneisen_parameter": 2.49, "slope_cm-1_per_GPa": 3.9, "kinetic_energy_and_motion": "Y 71%, O 29%"}, {"frequency_cm-1": 267, "symmetry": "Au", "allowed_in": "infrared", "gruneisen_parameter": 1.55, "slope_cm-1_per_GPa": 2.8, "kinetic_energy_and_motion": "Y 67%, O 17%, Ag 16%"}, {"frequency_cm-1": 277, "symmetry": "Ag", "allowed_in": "Raman", "gruneisen_parameter": 1.08, "slope_cm-1_per_GPa": 2.1, "kinetic_energy_and_motion": "O 76%, Y 24%"}, {"frequency_cm-1": 296, "symmetry": "Au", "allowed_in": "infrared", "gruneisen_parameter": 1.82, "slope_cm-1_per_GPa": 3.7, "kinetic_energy_and_motion": "O 68%, Y 22%"}, {"frequency_cm-1": 298, "symmetry": "Ag", "allowed_in": "Raman", "gruneisen_parameter": 0.75, "slope_cm-1_per_GPa": 1.5, "kinetic_energy_and_motion": "O 87%"}, {"frequency_cm-1": 318, "symmetry": "Au", "allowed_in": "infrared", "gruneisen_parameter": 1.67, "slope_cm-1_per_GPa": 3.6, "kinetic_energy_and_motion": "O 77%, Y 21%"}, {"frequency_cm-1": 331, "symmetry": "Au", "allowed_in": "infrared", "gruneisen_parameter": 1.57, "slope_cm-1_per_GPa": 3.6, "kinetic_energy_and_motion": "O 83%"}, {"frequency_cm-1": 356, "symmetry": "Ag", "allowed_in": "Raman", "gruneisen_parameter": 1.69, "slope_cm-1_per_GPa": 4.2, "kinetic_energy_and_motion": "O 97%"}, {"frequency_cm-1": 360, "symmetry": "Au", "allowed_in": "infrared", "gruneisen_parameter": 1.73, "slope_cm-1_per_GPa": 4.3, "kinetic_energy_and_motion": "O 94%"}, {"frequency_cm-1": 365, "symmetry": "Ag", "allowed_in": "Raman", "gruneisen_parameter": 1.91, "slope_cm-1_per_GPa": 4.8, "kinetic_energy_and_motion": "O 96%"}, {"frequency_cm-1": 372, "symmetry": "Au", "allowed_in": "infrared", "gruneisen_parameter": 1.23, "slope_cm-1_per_GPa": 3.1, "kinetic_energy_and_motion": "O 96%"}, {"frequency_cm-1": 395, "symmetry": "Ag", "allowed_in": "Raman", "gruneisen_parameter": 1.52, "slope_cm-1_per_GPa": 4.1, "kinetic_energy_and_motion": "O 98%"}, {"frequency_cm-1": 435, "symmetry": "Au", "allowed_in": "infrared", "gruneisen_parameter": 1.23, "slope_cm-1_per_GPa": 3.7, "kinetic_energy_and_motion": "O 81%"}, {"frequency_cm-1": 441, "symmetry": "Ag", "allowed_in": "Raman", "gruneisen_parameter": 1.31, "slope_cm-1_per_GPa": 4.0, "kinetic_energy_and_motion": "O 98%"}, {"frequency_cm-1": 461, "symmetry": "Au", "allowed_in": "infrared", "gruneisen_parameter": 1.54, "slope_cm-1_per_GPa": 4.9, "kinetic_energy_and_motion": "O 92%"}, {"frequency_cm-1": 525, "symmetry": "Ag", "allowed_in": "Raman", "gruneisen_parameter": 1.45, "slope_cm-1_per_GPa": 5.2, "kinetic_energy_and_motion": "O 100%; stretches Ag–O"}, {"frequency_cm-1": 552, "symmetry": "Au", "allowed_in": "infrared", "gruneisen_parameter": 1.44, "slope_cm-1_per_GPa": 5.5, "kinetic_energy_and_motion": "O 88%; stretches Ag–O"}, {"frequency_cm-1": 594, "symmetry": "Ag", "allowed_in": "Raman", "gruneisen_parameter": 1.39, "slope_cm-1_per_GPa": 5.7, "kinetic_energy_and_motion": "O 99%; stretches Ag–O"}, {"frequency_cm-1": 604, "symmetry": "Ag", "allowed_in": "Raman", "gruneisen_parameter": 1.02, "slope_cm-1_per_GPa": 4.2, "kinetic_energy_and_motion": "O 98%"}, {"frequency_cm-1": 617, "symmetry": "Au", "allowed_in": "infrared", "gruneisen_parameter": 1.38, "slope_cm-1_per_GPa": 5.8, "kinetic_energy_and_motion": "O 89%; stretches Ag–O"}], "bulk_modulus_GPa": 146, "percent_change_of_axes_for_1_percent_of_volume": {"a": 0.32, "b": 0.23, "c": 0.4}}, "structure": {"cell": {"a": 3.565, "b": 5.534, "c": 7.016, "alpha": 90.11, "beta": 102.85, "gamma": 91.29}, "sites": [["Ag", "1a", 0, 0, 0], ["Y", "1b", 0, 0, 0.5], ["Y", "2i", 0.3862, 0.4685, 0.2351], ["O", "2i", 0.1296, 0.8002, 0.7879], ["O", "2i", 0.1662, 0.3134, 0.8935], ["O", "2i", 0.4773, 0.7436, 0.4714]], "relaxed_in": "r²SCAN", "starting_structure": "a guess, made by putting other elements into another crystal's structure, and relaxing or resizing it with learned potentials"}, "ground_state": {"method": "r²SCAN", "program": "dft", "energy_above_hull_meV_per_atom": 0, "magnetic_order": "none"}, "notes_on_the_results": {"notes": ["A separate calculation of its harmonic spectrum, by frozen waves, found no imaginary mode at its own wavevectors."]}, "run_times": {"this_property": ["r²SCAN relaxation in a fixed cell, 9 runs (10 atoms, 330 k-points): from 10 s (1 step) to 25 s (4 steps) on 16 vCPUs (AMD EPYC), summing to 3.1 min.", "r²SCAN DFPT Γ-point phonons with their ground state, 3 runs (10 atoms, 108 k-points): 25 to 39 s each on 16 vCPUs (Intel Xeon), summing to 1.7 min.", "Together these used 76 vCPU-minutes."]}}